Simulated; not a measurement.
{"formula": "VNiIr2", "space_group": "P4/mmm", "property": "orbital make-up of the electronic states", "method": {"name": "r²SCAN, with Löwdin's projections of the states", "program": "our DFT code", "known_error": "In our tests on 61 crystals, our DFT code and VASP agreed within 0.05 eV on a centre and 1 point on a share nine times in ten, but another choice of orbitals often changes a share by 10 to 60% of itself, and typically moves a centre by 0.1 eV, or by 0.3 for an early metal's d and 0.7 for a metal's p."}, "notes": ["Our DFT code projects the states on free atoms' orbitals, made orthogonal by Löwdin's method, and our own script averages over energy, so counts and shares are approximate.", "A shell's centre is the mean energy of the middle 80% of its filled states, over all its element's atoms, and its marks are the means around their 10% and 90% points. Its count includes its share of the bonds, so a formally empty shell has one too.", "Energies are from the Fermi level, and states are counted down to −12 eV, or −17 for V 3d. A shell may have gaps between its marks, so its centre is a mean and needn't be a level. Weight in a distant band can pull a mark far out, and the centre too.", "Densities of states are of both spins, and are converged to about 5%, except beside narrow peaks and in dips. Those at the Fermi level are averaged over about 0.1 eV, so beside a steep edge they take in its tail.", "The rest of the states lies in shells that aren't named, such as most elements' outer s, or in no orbital, as between the atoms. Most metals' empty p shells aren't projected on, so their neighbours' counts and shares take in part of that weight.", "These states are calculated without spin–orbit coupling, which would split Ir 5d."], "caution": "The crystal's structure or ground state is in some doubt; see the notes after the results.", "values": {"filled_shells": {"V 3d": {"electrons_per_atom": 3.8, "centre_eV": -2.98, "lower_mark_eV": -5.9, "upper_mark_eV": -0.8}, "Ni 3d": {"electrons_per_atom": 8.7, "centre_eV": -2.43, "lower_mark_eV": -4.7, "upper_mark_eV": -1.1}, "Ir 5d": {"electrons_per_atom": 7.9, "centre_eV": -3.84, "lower_mark_eV": -6.1, "upper_mark_eV": -1.1}}, "states_at_the_fermi_level_per_eV_per_atom": 0.87, "mean_states_per_eV_per_atom_in_ranges_from_the_fermi_level": {"−1.5 to 0 eV": 0.89, "−0.3 to 0 eV": 0.71, "0 to 0.3 eV": 0.96, "0 to 1.5 eV": 1.28}, "shares_at_the_fermi_level_percent": {"Ir 5d": 44, "V 3d": 28, "Ni 3d": 25, "the rest": 3}, "states_at_the_fermi_level_per_eV_per_atom_of_its_element": {"V 3d": 0.97, "Ni 3d": 0.87, "Ir 5d": 0.78}}, "structure": {"cell": {"a": 3.81, "c": 3.569}, "sites": [["V", "1a", 0, 0, 0], ["Ni", "1c", 0.5, 0.5, 0], ["Ir", "2e", 0, 0.5, 0.5]], "relaxed_in": "r²SCAN", "starting_structure": "a calculated one from the Alexandria database"}, "ground_state": {"method": "r²SCAN", "program": "our DFT code", "energy_above_hull_meV_per_atom": 38, "magnetic_order": "ferrimagnetic", "kind_of_order_is_decided_in_this_method": false}, "notes_on_the_results": {"notes": ["Within 1.5 eV of the Fermi level the density of states, per eV and atom and averaged over about 0.1 eV, is highest (1.83) at +0.80 eV. Within 1.5 eV of the Fermi level it is lowest (0.47) at −0.45 eV.", "The remaining notes are on the crystal's structure and ground state.", "Another structure of this formula, one built by analogy with a form of VCo₂Ni, in space group R-3m, lies 24 meV per atom below the crystal.", "The magnetic order is undecided, since the lowest states are too close to rank with confidence. DFT often gives a metal weak moments that the real one lacks, so this one's may not be real."]}, "run_times": {"this_property": ["Our DFT code, r²SCAN single point with density of states (4 atoms, 810 k-points, 5,202-point k-mesh for the density of states, spin-polarised): 55 s on 4 vCPUs (AMD EPYC)."]}}